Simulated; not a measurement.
{"formula": "Cs2MgZn3F12", "space_group": "R-3m", "property": "electric field gradients and quadrupole couplings", "method": {"name": "r²SCAN", "program": "dft", "known_error": "In our tests on 74 crystals, none a known magnet or with a U, 83 quadrupole couplings lay typically 10% from the measured ones, but small ones can be far off, and in four salts with nearly degenerate d orbitals Fe's Mössbauer splittings were mostly 1.6 to 3 times too large."}, "notes": ["The gradients are for atoms at rest. Vzz is the tensor's principal value of largest size. A coupling is the size of eQVzz/h, for the isotope's tabulated quadrupole moment Q (Stone, IAEA, INDC(NDS)-0833, 2021). A site's number counts its element's sites in the structure's order.", "The gradients are those of the magnetic state, whose order, uneven filling of the orbitals or slight distortion can give a site a gradient or an asymmetry that the structure's symmetry forbids. Where it makes a site's atoms differ, the largest is given. An NQR line leaves out the hyperfine field of that order, which would split it.", "The remaining notes are on the crystal's structure and ground state.", "Without a U, r²SCAN can turn an insulating oxide or halide with moments into a metal.", "r²SCAN can give a metal moments that are too large, or that the real one lacks, and can choose the wrong order."], "caution": "Some of these results are doubtful; see the notes after them.", "structure": {"cell": {"a": 7.335, "c": 17.552}, "sites": [["Cs", "6c", 0, 0, 0.3745], ["Mg", "3a", 0, 0, 0], ["Zn", "9d", 0.5, 0, 0.5], ["F", "18h", 0.1289, 0.8711, 0.1883], ["F", "18h", 0.1309, 0.8691, 0.9393]], "relaxed_in": "r²SCAN", "starting_structure": "a calculated one from the Alexandria database"}, "values": {"sites": {"Cs": {"Vzz_1e21_V_per_m2": 0.15, "asymmetry": 0.0, "isotope": "133Cs", "quadrupole_coupling_size_MHz": 0.012, "highest_NQR_line_MHz": 0.003}, "Mg": {"Vzz_1e21_V_per_m2": 0.34, "asymmetry": 0.0, "isotope": "25Mg", "quadrupole_coupling_size_MHz": 1.64, "highest_NQR_line_MHz": 0.493}, "Zn": {"Vzz_1e21_V_per_m2": -0.67, "asymmetry": 0.28, "Vzz_axis": "at 74° to its shortest bond (to F)", "isotope": "67Zn", "quadrupole_coupling_size_MHz": 1.97, "highest_NQR_line_MHz": 0.583}, "F1": {"Vzz_1e21_V_per_m2": 14.9, "asymmetry": 0.2}, "F2": {"Vzz_1e21_V_per_m2": 11.7, "asymmetry": 0.17}}}, "ground_state": {"method": "r²SCAN", "program": "dft", "energy_above_hull_meV_per_atom": 5, "magnetic_order": "ferromagnetic"}, "notes_on_the_results": {"notes": ["At Cs, Mg, F1 and F2, a coarser mesh of k-points may change the gradient by up to a quarter, or by 0.04 × 10²¹ V/m² where it is small.", "The remaining notes are on the crystal's structure and ground state.", "The ground state's Fermi level lies about 0.5 eV below a gap of about 6.0 eV, with 2 holes between them for every 18 atoms."]}, "run_times": {"this_property": ["r²SCAN single point with electric field gradients, 2 runs (18 atoms, spin-polarised): 27 s (7×7×7 k-mesh) and 70 s (9×9×9 k-mesh) on 16 vCPUs (Intel Xeon)."]}}